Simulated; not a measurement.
{"series": "Scattering at OsAl(110), under a thin layer or a sheet", "what_changes": "the layer", "about": "These values are gathered from the members' own records, and the series may have further members that aren't given here. A pair of members is compared in the methods that have both. The methods disagree on it if two put it in opposite orders, each by more than any stated margin, and it's otherwise too close to tell if one is within that margin. Signs are counted likewise. A percentage is null where the mean size is within the margin. Agreement between methods doesn't show that they're right.", "quantities": [{"quantity": "drift_lost", "methods_and_checks": ["Plane-wave PAW DFT in the DFT code gave the probabilities with which the face reflects each Bloch state at the Fermi level of a half-infinite crystal into each other one. Boltzmann's equation then gave what that costs a current along the face, with the crystal's own band velocities and one mean free path for all states. Nothing is fitted. Structures were relaxed in r²SCAN (with rVV10 under a sheet), in cells about 1 nm wide, but for steps and ordered layers. A learned potential first relaxed any defects and roughness, and annealed or melted any cover that was laid at random, which may have ordered. All methods share those structures. Faces and their endings were chosen by their geometry, and not by their energies. drift_lost is 0 for a face that keeps every electron's velocity along it, and 1 for a diffuse one, and it passes 1 where electrons are turned back. One minus it is the specularity that gives a thick film the same resistivity under Fuchs' boundary condition on this crystal's own Fermi surface. That isn't the one that the free-electron formula would fit, nor the share that keeps its wavevector. The added resistivity times the thickness is for one such face on a film that is much thicker than the mean free path, and doesn't depend on that path. Both are means over the current's directions in the face, unless one is named. A point defect's cross-section is the rise in drift_lost over the flat bare face's, times the area for each defect. The atoms are frozen. Left out are roughness on scales beyond the cell, any conduction by surface states or by a covering layer itself, collisions while an electron lingers at the face, and a thin film's own quantised bands. This method missed its lab check. The main method differed from 14 measured rises in resistivity of thin single-crystal films, of 6 elemental metals, by a factor of 1.8 on average (all too low), with a guessed roughness or cover and the other face diffuse. In the one magnet it was over fourfold too low. It differed from 12 measured effects of covering or roughening a face by a factor of 2.0 on average, and on differences between one metal's covers did hardly better than predicting none. Nearly all of those measurements are from one laboratory. No compound has a firm check. Earlier calculations of scattering at faces missed too. For adsorbates in eight small cells, a cutoff of 570 eV, a thicker slab and a denser self-consistent mesh each moved drift_lost by at most 1.5%, four times the summed k-points by at most 3% (but one bare face's by 7%), and a deeper and finer relaxation by at most 6%. Cells 1.5 times as wide moved it by at most 3% for four rough faces and by +13% for an oxidised one, and raised four lone adsorbates' cross-sections by 0 to 23%. A smearing of 0.2 eV can itself change a face's reflections. Quantum wave packets, in tight-binding models fitted to DFT, were run on wide unrelaxed films 4 to 10 nm thick, with a lifetime of 15 fs. Their rise over the bulk's resistivity was the following multiple of this model's for the same finite film: 1.07 to 1.4 for rough Cu(111) and Cu(100), 1.4 to 1.6 for rough Rh(111), 1.6 to 2.4 for rough Mo(100), 0.8 to 0.9 for flat Cu(111), 1.2 to 1.3 for flat Rh(111), and 1.6 to 1.9 for flat Mo(100). On flat Cu(100) they gave a rise of 2 to 4%, where this model gives under 0.5%."], "members": [{"member": "flat and bare", "note": "In this cell the flat bare face is reconstructed, with its outermost atoms 0.16 Å rms off the crystal's period. It may differ in another cell or when warm.", "r²SCAN": 0.579, "PBEsol": 0.578, "LAK": 0.556, "PBEsol+SOC": 0.474}, {"member": "a thin quenched layer of Al2O3", "note": "In this cell the flat bare face is reconstructed, with its outermost atoms 0.16 Å rms off the crystal's period. It may differ in another cell or when warm.", "r²SCAN": 0.748, "PBEsol": 0.765, "LAK": 0.744, "PBEsol+SOC": 0.709}, {"member": "a thin quenched layer of SiO2", "note": "In this cell the flat bare face is reconstructed, with its outermost atoms 0.16 Å rms off the crystal's period. It may differ in another cell or when warm. Its two samples' drift_lost differs by 0.08.", "r²SCAN": 0.777, "PBEsol": 0.797, "LAK": 0.774, "PBEsol+SOC": 0.751}, {"member": "a thin quenched layer of TiN", "note": "In this cell the flat bare face is reconstructed, with its outermost atoms 0.16 Å rms off the crystal's period. It may differ in another cell or when warm. So thin a layer of TiN can crystallise as it cools, and its scattering then hangs on how its count of atoms fits the cell. Here each sample formed planes, of 20+24 or 22+22 atoms. Sample 1 of the layer is at least partly crystalline: in its most ordered slice of 16 heavy atoms, the strongest Bragg peak off the normal is 0.97 of the way from that of random places to a lattice's. Sample 2 of the layer is at least partly crystalline: in its most ordered slice of 16 heavy atoms, the strongest Bragg peak off the normal is 0.98 of the way from that of random places to a lattice's. Its two samples' drift_lost differs by 0.13.", "r²SCAN": 0.604, "PBEsol": 0.627, "LAK": 0.61, "PBEsol+SOC": 0.571}], "agreement": {"margin": 0.02, "all methods": {"on_each_member's_sign": {"agree": 4, "disagree": 0}, "on_each_pair's_order": {"agree": 6, "disagree": 0}}, "PBEsol against r²SCAN": {"on_each_member's_sign": {"agree": 4, "disagree": 0}, "on_each_pair's_order": {"agree": 6, "disagree": 0}, "mean_difference": 0.0148, "mean_absolute_difference_as_percent_of_the_mean_size": 2.3, "mean_absolute_difference_in_changes_between_members_as_percent_of_their_mean_size": 10.2}, "LAK against r²SCAN": {"on_each_member's_sign": {"agree": 4, "disagree": 0}, "on_each_pair's_order": {"agree": 6, "disagree": 0}, "mean_difference": -0.006, "mean_absolute_difference_as_percent_of_the_mean_size": 1.3, "mean_absolute_difference_in_changes_between_members_as_percent_of_their_mean_size": 11.9}, "PBEsol+SOC against r²SCAN": {"on_each_member's_sign": {"agree": 4, "disagree": 0}, "on_each_pair's_order": {"agree": 6, "disagree": 0}, "mean_difference": -0.0508, "mean_absolute_difference_as_percent_of_the_mean_size": 7.5, "mean_absolute_difference_in_changes_between_members_as_percent_of_their_mean_size": 32.9}}}]}